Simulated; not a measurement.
{"formula": "SrAuSi", "space_group": "P2_13", "property": "electric field gradients and quadrupole couplings", "method": {"name": "r²SCAN", "program": "dft", "known_error": "These runs use's own PAW data, which differ from the ground state's."}, "notes": ["The gradients are for atoms at rest. Vzz is the tensor's principal value of largest size. A coupling is the size of eQVzz/h, for the isotope's tabulated quadrupole moment Q (Stone, IAEA, INDC(NDS)-0833, 2021).", "Spin–orbit coupling is left out, which can move the gradients at and beside Au. In our tests it moved some heavy elements' by next to nothing, and Bi's in Bi₂Se₃ by over half."], "caution": "Some of these results are doubtful; see the notes after them.", "structure": {"cell": {"a": 6.638}, "sites": [["Sr", "4a", 0.1086, 0.1086, 0.1086], ["Au", "4a", 0.4088, 0.4088, 0.4088], ["Si", "4a", 0.8206, 0.8206, 0.8206]], "relaxed_in": "r²SCAN", "starting_structure": "a calculated one from the Alexandria database"}, "values": {"sites": {"Sr": {"Vzz_1e21_V_per_m2": 1.66, "asymmetry": 0.0, "isotope": "87Sr", "quadrupole_coupling_size_MHz": 12.3, "highest_NQR_line_MHz": 2.04}, "Au": {"Vzz_1e21_V_per_m2": 35.8, "asymmetry": 0.0, "Vzz_axis": "along ⟨111⟩", "isotope": "197Au", "quadrupole_coupling_size_MHz": 473, "highest_NQR_line_MHz": 237}, "Si": {"Vzz_1e21_V_per_m2": -0.07, "asymmetry": 0.0}}}, "ground_state": {"method": "r²SCAN", "program": "dft", "energy_above_hull_meV_per_atom": 43, "magnetic_order": "none"}, "notes_on_the_results": {"notes": ["Among the atoms of Au, Vzz lies along 4 different directions.", "By Löwdin's projections in the DFT code, Au's d orbitals hold 9.54 electrons, and dxy + dx²−y² − (dxz + dyz)/2 − dz² is −0.12, with z along the axis of Vzz. These counts move charge from anions to cations, so they compare only between sites with like neighbours, and to about 0.03 electron. A positive imbalance makes Vzz more positive, but uneven p orbitals, which aren't counted, often outweigh it.", "The gradient at Au is less sure than the known error says. Those of linear gold(I) were 11 to 38% too small, and those of square-planar gold(III) up to 1.9 mm/s off, most of all where the measured one is near zero.", "At Sr and Si, a coarser mesh of k-points may change the gradient by up to a quarter, or by 0.04 × 10²¹ V/m² where it is small.", "The remaining notes are on the crystal's structure and ground state.", "Another structure of this formula, one built by analogy with a form of BaAuSi, in space group P-6m2, lies 23 meV per atom below the crystal."]}, "run_times": {"this_property": ["r²SCAN single point with electric field gradients (12 atoms, 686 k-points): 51 s on 4 vCPUs (Intel Xeon).", "r²SCAN single point with electric field gradients on a coarser k-mesh as a check (12 atoms, 432 k-points): 26 s on 4 vCPUs (Intel Xeon).", "r²SCAN single point (12 atoms, 432 k-points): 66 s on 4 vCPUs (Intel Xeon).", "Together these used 9.5 vCPU-minutes."]}}